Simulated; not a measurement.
{"formula": "Ag3Bi3SnS8", "space_group": "R-3m", "property": "band gap under pressure", "method": {"name": "r²SCAN, from cells of slightly less and more volume with the shape and atoms relaxed, at 0 K", "program": "dft", "known_error": "In our tests of r²SCAN on nine mostly stiff crystals without moments, the gap's dE/d ln V was on average 1.0 eV from the measured one and its dE/dP 7 meV per GPa, though a soft crystal's error per GPa can be many times that."}, "notes": ["The slopes leave out spin–orbit coupling, which can change them.", "The remaining notes are on the crystal's structure and ground state.", "r²SCAN puts Cu's and Ag's filled d levels too high, so such a compound's gap is typically 0.6 to 1.1 eV too narrow, and can close.", "With spin–orbit coupling a gap in r²SCAN is usually too narrow, so it needn't be nearer the real one than the gap without."], "structure": {"cell": {"a": 7.962, "c": 19.09}, "sites": [["Ag", "9d", 0.5, 0, 0.5], ["Bi", "9e", 0.5, 0, 0], ["Sn", "3a", 0, 0, 0], ["S", "6c", 0, 0, 0.2481], ["S", "18h", 0.1522, 0.8478, 0.0801]], "relaxed_in": "r²SCAN", "starting_structure": "a calculated one from the Alexandria database"}, "values": {"gap_slope_with_pressure_meV_per_GPa": -80.6, "gap_slope_with_log_volume_eV": 4.71, "least_direct_gap_slope_with_log_volume_eV": 3.38, "hydrostatic_bulk_modulus_GPa": 58.4}, "ground_state": {"method": "r²SCAN", "program": "dft", "energy_above_hull_meV_per_atom": 8, "band_gap_eV": 0.72, "band_gap_with_spin_orbit_eV": 0.48, "magnetic_order": "none"}, "notes_on_the_results": {"notes": ["With 2% less and more volume (steps of 0.02 in ln V), and the shape and atoms relaxed, the pressure changes by +1.23 and −1.11 GPa, which is a bulk modulus of 58.4 GPa. Each 1% of volume changes a by 0.25% and c by 0.50%.", "The r²SCAN gap changes by −96 meV when squeezed and by +93 meV when stretched, so dE/d ln V is 4.71 eV and dE/dP is −80.6 meV per GPa.", "The least direct gap changes by −68 meV when squeezed and by +68 meV when stretched, so its dE/d ln V is 3.38 eV and its dE/dP is −57.9 meV per GPa."]}, "run_times": {"this_property": ["r²SCAN relaxation in a fixed cell, 5 runs (15 atoms, 5×5×5 k-mesh): from 9 s (2 steps) to 19 s (4 steps) on 16 vCPUs, summing to 67 s.", "r²SCAN single point with band energies, 3 runs (15 atoms, 4×4×4 k-mesh, bands at 14 k-points): 15 s each on 4 vCPUs (AMD EPYC), summing to 45 s.", "Together these used 21 vCPU-minutes."]}}